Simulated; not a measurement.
{"material": "amorphous Sb₅Se₈₇Te₈", "nominal_atomic_percent": {"Sb": 5.0, "Se": 87.0, "Te": 8.0}, "how_its_cells_were_made": "A learned potential (a NEP) cooled 6 melts of about 100 atoms (starting temperature 1200 K) at 0.7 K/ps, under 0.3 GPa, and another, PET-MAD, annealed them. VASP, in r²SCAN+rVV10 without spin, then relaxed each glass's atoms and volume at 0 K. The melts were cooled under a load, which was chosen to bring six trial glasses near their measured densities. So fast a quench leaves more disorder than a real glass has, and the composition may really crystallise or unmix.", "cell": "Number 2 of 5. One cell's values scatter about the glass's.", "atoms_in_the_cell": {"Sb": 6, "Se": 88, "Te": 8}, "structure": {"method": "A learned potential's quench, last relaxed in r²SCAN+rVV10 by our DFT code.", "cubic_cell_side_angstrom": 14.75, "positions_angstrom": {"Sb": [[10.47, 12.5, 8.78], [11.01, 5.77, 4.2], [14.53, 0.62, 10.87], [10.67, 1.59, 5.48], [6.01, 0.18, 13.26], [14.56, 14.35, 2.82]], "Se": [[4.24, 14.09, 5.71], [6.85, 4.09, 12.83], [0.56, 11.83, 0.35], [1.33, 5.18, 13.83], [6.36, 7.29, 6.21], [12.66, 0.4, 6.73], [8.86, 4.22, 4.21], [7.33, 7.33, 0.13], [11.04, 5.78, 13.86], [3.35, 13.66, 10.64], [9.52, 9.07, 12.98], [9.28, 0.06, 8.78], [6.35, 5.86, 1.69], [13.62, 3.39, 7.04], [13.32, 10.04, 7.54], [10.06, 9.76, 10.8], [13.76, 7.79, 8.02], [1.09, 12.11, 2.74], [4.14, 10.36, 11.37], [5.4, 10.62, 0.01], [0.63, 10.96, 8.36], [3.37, 5.43, 5.81], [3.84, 7.39, 3.39], [3.63, 11.37, 9.33], [6.27, 14.56, 1.1], [11.3, 3.79, 6.85], [1.75, 1.51, 8.13], [8.64, 3.47, 9.58], [7.83, 14.46, 6.95], [11.72, 13.58, 10.84], [3.39, 9.01, 8.03], [12.38, 11.88, 12.33], [0.58, 14.26, 8.57], [14.73, 11.82, 12.04], [14.09, 8.87, 4.17], [12.97, 4.25, 10.56], [2.95, 1.04, 1.05], [1.26, 11.63, 5.66], [14.34, 7.22, 2.61], [2.36, 6.17, 10.38], [10.55, 13.52, 3.98], [1.92, 7.06, 12.43], [5.78, 3.08, 7.03], [2.99, 0.94, 4.53], [11.53, 8.12, 13.74], [9.81, 7.36, 2.48], [12.92, 4.73, 12.91], [7.98, 13.3, 12.75], [0.11, 2.12, 13.75], [4.73, 2.42, 10.77], [12.47, 2.03, 3.57], [3.84, 4.11, 7.8], [12.42, 2.03, 10.08], [11.94, 3.54, 1.8], [2.64, 5.0, 1.02], [14.57, 8.18, 0.34], [8.43, 13.61, 1.0], [7.75, 11.12, 5.2], [14.58, 4.38, 5.12], [7.62, 4.42, 7.67], [1.4, 2.61, 10.16], [0.74, 0.48, 5.14], [3.63, 9.1, 0.19], [7.91, 1.92, 12.84], [10.86, 6.41, 9.67], [4.85, 6.03, 10.4], [5.36, 8.01, 8.47], [9.32, 8.23, 9.2], [6.44, 12.29, 3.5], [5.52, 8.64, 4.61], [2.03, 0.77, 13.64], [13.21, 0.46, 14.53], [11.27, 0.92, 13.45], [2.85, 9.29, 2.43], [4.28, 12.13, 4.39], [1.51, 9.38, 5.21], [13.57, 10.27, 0.53], [7.32, 12.5, 10.59], [7.99, 4.18, 2.03], [9.53, 6.98, 6.04], [12.82, 7.58, 10.16], [12.63, 12.64, 3.28], [12.07, 12.86, 6.77], [0.48, 10.03, 10.69], [8.54, 4.92, 11.39], [5.47, 7.03, 12.3], [9.88, 0.25, 2.24], [1.17, 6.05, 6.13]], "Te": [[10.06, 2.7, 0.21], [6.69, 10.09, 11.07], [6.77, 12.14, 7.28], [7.26, 9.58, 1.4], [4.4, 3.17, 0.87], [10.91, 9.47, 3.26], [10.39, 9.32, 6.09], [4.56, 0.56, 9.24]]}}, "density": {"method": "The volume that VASP's r²SCAN+rVV10 gave after the learned potential's quench.", "known_error": "It was about 4% under the measured density in 32 chalcogenide glasses and films.", "g_per_cm3": 4.5}, "thermal_conductivity": {"method": "Calculated by the harmonic theory of Allen and Feldman, in r²SCAN+rVV10 without spin, by our plane-wave PAW DFT code. That relaxed the cell's atoms again at its volume, to 0.003 eV/Å, and found its force constants by perturbation theory, at 300 eV and Γ. They were interpolated to 4×4×4 wavevectors. The long-ranged forces of the Born charges are left out in this cell, and the levels there are smeared by 0.05 eV. A mode's diffusivity sums its couplings to the others by the heat flux, and we gave that sum's delta function a Gaussian's standard deviation of 0.31 meV, which is four spacings of the lower half of the modes. The modes have Bose–Einstein statistics, and the structure is frozen at every temperature. Anharmonicity, the long free paths of sound waves, any electrons' heat and a film's interfaces are left out.", "known_error": "It usually reads low, and it failed its check on changes. For about 35 chalcogenide glasses and films at room temperature, it gave a median of about 0.75 of the measured value, and 0.6 to 1.15 for eight in ten. Most bulk selenides read about 0.7, as did Ge₂Sb₂Te₅, the best-measured film, while one laboratory's films and two Te-rich glasses mostly read high. It followed the changes among bulk Ge–Ga–Se glasses, but among like tellurides it did worse than assuming none. Other temperatures are unchecked, and many such glasses soften or crystallise below 600 K.", "at_300_k_w_per_m_k": 0.135, "along_x_y_and_z_at_300_k_w_per_m_k": [0.131, 0.127, 0.147], "by_temperature_w_per_m_k": {"100 K": 0.127, "150 K": 0.132, "200 K": 0.133, "250 K": 0.134, "300 K": 0.135, "400 K": 0.135, "500 K": 0.136, "600 K": 0.136}, "notes_on_the_results": {"cautions": ["Its response to a field was very uneven, or off by over 10% by the program's estimate, so it was run again without the field."]}}, "notes_on_the_results": {"remarks": ["One melt gave no relaxation. The relaxation stalled."]}, "run_times": ["r²SCAN+rVV10 relaxation, perturbation theory with a field and Allen–Feldman sums in our DFT code (102 atoms): 2,993 s on 16 vCPUs (AMD EPYC).", "r²SCAN+rVV10 relaxation, perturbation theory and Allen–Feldman sums in our DFT code (102 atoms): 2,918 s on 16 vCPUs (AMD EPYC)."]}